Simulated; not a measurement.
{"formula": "CoTiTeO6", "space_group": "P-31c", "property": "magnetic ground state among collinear orders", "method": {"name": "r²SCAN+U (U = 2.3 eV on Co and 1.4 eV on Ti)", "program": "dft", "known_error": "On oxides and halides with a U in our tests, it told rightly whether a magnet has a net moment or is an antiferromagnet in 158 of 184, missed measured ordered moments by 0.3 μB on average, and gave an order to 10 of 11 that really have none. Its competing phases and elements may have used one too. Put on one zero, their energies agreed within 0.13 meV per atom in nine of ten, but about one magnetic run in fifty ended in another state."}, "notes": ["The moments are spins alone, and a site's is that within a sphere whose radius is about 0.4 of its atom's shortest bond.", "The values with spin–orbit coupling rest on a further run, with no atom moved and the spins started along c. All the others leave it out.", "In our tests on oxides, the gap in r²SCAN with a U missed measured ones by 0.5 eV on average, and was about as often too wide as too narrow."], "caution": "Some of these results are doubtful; see the notes after them.", "values": {"magnetic_order": "antiferromagnetic", "kind_of_order_is_decided_in_this_method": true, "net_moment_μB_per_formula_unit": 0.0, "site_moments_μB": {"Co": [2.68, -2.68]}, "with_spin_orbit": {"sizes_of_spin_moments_μB": {"Co": 2.68}}, "without_it_on_the_same_k_points": {"sizes_of_spin_moments_μB": {"Co": 2.68}}, "list_of_orders": [{"order": "the ground state's order (spins opposed in all of the Co–Co pairs at 4.46 Å and none at 5.09 Å)", "energy_meV_per_magnetic_atom": -4.3}, {"order": "spins opposed in none of the Co–Co pairs at 4.46 Å and 2/3 at 5.09 Å", "energy_meV_per_magnetic_atom": -2.7}, {"order": "spins opposed in half of the Co–Co pairs at 4.46 Å and none at 5.09 Å", "energy_meV_per_magnetic_atom": -2.2}, {"order": "spins opposed in half of the Co–Co pairs at 4.46 Å and 2/3 at 5.09 Å", "energy_meV_per_magnetic_atom": -2.1}, {"order": "parallel spins", "energy_meV_per_magnetic_atom": 0}]}, "structure": {"cell": {"a": 5.093, "c": 8.925}, "sites": [["Co", "2b", 0, 0, 0], ["Ti", "2c", "1/3", "2/3", 0.25], ["Te", "2d", "2/3", "1/3", 0.25], ["O", "12i", 0.006, 0.358, 0.6333]], "relaxed_in": "r²SCAN+U (U = 2.3 eV on Co and 1.4 eV on Ti)", "starting_structure": "a calculated one from the Alexandria database"}, "ground_state": {"method": "r²SCAN+U", "program": "dft", "energy_above_hull_meV_per_atom": 51}, "notes_on_the_results": {"notes": ["By their coarse meshes of k-points, the list's energies can be several meV off.", "Spins are opposed in all of the Co–Co pairs at 4.46 Å and in none at 5.09 Å. The spins form alternating (001) layers, 4.5 Å apart.", "This is the lowest state found from eight collinear starts. The list's distances and energies, per Co, are from rougher runs with fewer k-points, on the structure relaxed from parallel spins. With the full k-points, and relaxed only where that promised a gain, this state lies 4.3 meV per Co below parallel spins. Relaxing this order promised next to no gain, so its structure is the one to which the parallel start relaxed. The list leaves out further states, from −1.5 up.", "The electrons with a U may settle in several states, and this is the lowest that a search found in this cell."]}}